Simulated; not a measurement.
{"formula": "Na2BaHgF8", "space_group": "P2/m", "property": "band gap", "method": {"name": "HSE06, without phonons or spin–orbit coupling, but for the values that name the coupling", "program": "dft", "known_error": "We have no test on such magnets, and in our tests on 44 magnetic insulators of 3d metals HSE06 missed the measured gap by 0.7 eV on average."}, "notes": ["Whether the gap is direct is judged in the zone of the magnetic cell, which is twice as large as the crystal's primitive cell and folds its bands.", "That is with the moments along c, and is only an estimate, since a magnet's band edges may be other states in the two methods.", "The remaining notes are on the crystal's structure and ground state.", "r²SCAN can choose the wrong magnetic order, or give one to a crystal that really has none."], "structure": {"cell": {"a": 4.291, "b": 7.793, "c": 5.541, "beta": 94.64}, "sites": [["Na", "2i", 0, 0.2522, 0], ["Ba", "1g", 0.5, 0, 0.5], ["Hg", "1h", 0.5, 0.5, 0.5], ["F", "2m", 0.0186, 0, 0.7639], ["F", "2n", 0.089, 0.5, 0.2701], ["F", "4o", 0.4229, 0.2956, 0.7388]], "relaxed_in": "r²SCAN", "starting_structure": "a calculated one from the Alexandria database"}, "values": {"band_gap_eV": 1.15, "gap_type": "indirect", "least_direct_gap_eV": 1.2, "band_gap_with_spin_orbit_eV": 1.16, "sizes_of_the_largest_moments_within_atomic_spheres_μB": {"Hg": 0.56, "F": 0.24}}, "ground_state": {"method": "r²SCAN", "program": "dft", "energy_above_hull_meV_per_atom": 60, "band_gap_eV": 0.12, "band_gap_with_spin_orbit_eV": 0.13, "magnetic_order": "antiferromagnetic"}, "notes_on_the_results": {"notes": ["The gap with spin–orbit coupling is HSE06's, plus the 0.01 eV that the coupling adds to the gap in r²SCAN on this structure.", "The coupling changes the ground state's gap by at most a third, and on average narrows its direct gaps by under a third of the least one, so the bands are taken not to be inverted by it."]}, "run_times": {"this_property": ["HSE06 single point with band energies, 2 runs (24 atoms, 24 k-points, spin-polarised): 63 s (bands at 6 k-points) and 1.9 min (bands at 5 k-points) on 16 vCPUs (Intel Xeon)."]}}